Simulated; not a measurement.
{"formula": "Fe6Ge2N", "space_group": "P4/mmm", "property": "Bader charges", "method": {"name": "r²SCAN, with Bader's analysis of the density", "program": "our DFT code", "known_error": "In our tests on over 100 crystals, our DFT code's and VASP's mean charges of an element differed by 0.01 e in the median, and by about 0.3 e at most, in perchlorates, where our DFT code's match a calculation with all the electrons."}, "notes": ["Sites are numbered by element in the order of the structure's list, and are given only where an element's atoms differ by 0.05 e or more.", "A Bader charge is not an oxidation state: in a salt it's usually smaller, and in an alloy it also counts how the atoms share the space.", "Our own script averages the atoms' charges, and gives any maximum of the density on a bond between two like atoms of a non-metal or metalloid to those atoms.", "Electrons between the atoms, as in an electride, count as an atom's unless the density has a maximum there.", "The remaining notes are on the crystal's structure and ground state.", "r²SCAN can give a metal moments that are too large, or that the real one lacks, and can choose the wrong order."], "caution": "The crystal's structure or ground state is in some doubt; see the notes after the results.", "values": {"mean_charges_e": {"Fe": 0.41, "Ge": -0.47, "N": -1.51}, "charges_of_unlike_sites_e": {"Fe1": 0.18, "Fe2": 0.64, "Fe3": 0.4}, "mean_basin_volumes_Å3": {"Fe": 10.8, "Ge": 16.1, "N": 8.7}}, "structure": {"cell": {"a": 3.824, "c": 7.221}, "sites": [["Fe", "2e", 0, 0.5, 0.5], ["Fe", "2f", 0, 0.5, 0], ["Fe", "2g", 0, 0, 0.2744], ["Ge", "2h", 0.5, 0.5, 0.2627], ["N", "1a", 0, 0, 0]], "relaxed_in": "r²SCAN", "starting_structure": "a calculated one from the Alexandria database"}, "ground_state": {"method": "r²SCAN", "program": "our DFT code", "energy_above_hull_meV_per_atom": 87, "magnetic_order": "ferrimagnetic", "kind_of_order_is_decided_in_this_method": false}, "notes_on_the_results": {"notes": ["The remaining notes are on the crystal's structure and ground state.", "The magnetic order is undecided, since the lowest states are too close to rank with confidence."]}, "run_times": {"this_property": ["Our DFT code, r²SCAN single point with Bader charges (9 atoms, 968 k-points, spin-polarised): 1.8 min on 4 vCPUs (AMD EPYC)."]}}